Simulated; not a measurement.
{"guest": "S", "face": "tetragonal WSi₂(112)", "about": "S on the face and between the atoms under it. That bears on whether it gathers at the face of a growing film of WSi2, or is buried in it. The face was cut from the crystal with a = 3.23, c = 7.86 Å, with Si outermost. Its outer atoms shift off their symmetric places, in patterns that lie within 0.02 eV a cell of one another.", "coverage": "1 S atom in the cell, or 1.2 on each nm²", "method": "Plane-wave PAW DFT in VASP 6.6.1, with its usual datasets at 450 eV. rev-vdW-DF2 made the structures, from the proposals of the learned potential PET-MAD. RPBE, BEEF-vdW and r²SCAN+rVV10 are single points on those, with all lengths scaled to each one's own lattice. The face is an ideal one, in a small cell with no other defect, and energies are electronic unless they say otherwise. The slab is W20Si48, 10.4 Å thick with its lowest 20 atoms held, in a cell of 0.83 nm² by 24 Å. Its k-mesh is 3×2 shifted for structures and 4×4 shifted for energies, which are extrapolated from a Gaussian smearing of 0.2 eV, and have a dipole correction. The slab's runs have no spin, and each state was tested for a magnet from one start in rev-vdW-DF2. Against rev-vdW-DF2's, lengths are +0.5% in RPBE, +0.0% in BEEF-vdW, -0.6% in r²SCAN+rVV10. A depth is measured from the surface that a ball of radius 4 Å traces as it rolls over the film's nuclei. An atom is on the face where that is negative, shallow down to 2.15 Å, and deep from there to 4.3 Å.", "search": "PET-MAD relaxed 181 starts of the atom, on the face and under it, and found 12 minima that leave the other atoms on their sites. DFT relaxed the lowest few of each zone, and also started in up to three shallow holes where PET-MAD has no minimum. A zone's state is the lowest that ended there. Any structure in which whole planes of the film had slid was set aside, even if lower, since these values are for the unfaulted film. PET-MAD then tried 96 bands between near minima, and 48 pushes of the atom. A top is the highest saddle that DFT converged on the lowest route that was found between two states, and was followed down on both sides. A route may begin at any site on the face whose depth is less than −0.8 Å, since moves along the face are taken to be easier. A lower state or route may exist, and a hop this near the face needn't have the bulk's barrier. Last, as a test, each buried state with a film atom over 0.6 Å off its clean site was shaken at random, by about 0.08 Å an atom, and relaxed again. One such shake can miss an unstable state.", "known_errors": ["Our check against measurements, mostly quoted ones, had only lone atoms in pure metals, with no halogen and only two on a lattice site. It added the interstitials' zero-point energies. For the deepest H's energy against the enthalpy of solution in the bulk, in 14 cases (H), rev-vdW-DF2 was off by a mean 0.11 eV (24% of their mean size), and by 21% in the changes between them, which met our mark. The first figure is 42% in RPBE, 52% in BEEF-vdW and 23% in r²SCAN+rVV10. For the face's state against the deepest, beside the enthalpy of segregation, in 15 cases (C, S, Si and H), rev-vdW-DF2 was off by a mean 0.29 eV (23% of their mean size), and by 56% in the changes between them, which missed our mark. The first figure is 25% in RPBE, 25% in BEEF-vdW and 30% in r²SCAN+rVV10. Those on a lattice site were off by 0.70 eV (50%) and 0.75 eV (79%), against measurements that we had marked beforehand as weak.", "For the barriers against measured ones, most of which are of diffusion in the bulk and were set beside the inner hop's, in 15 cases (C, H, N and O), rev-vdW-DF2 was off by a mean 0.24 eV (18% of their mean size), and by 34% in the changes between them, which missed our mark. The first figure is 17% in RPBE, 19% in BEEF-vdW and 19% in r²SCAN+rVV10.", "In random samples, the differences between a case's states and tops moved by a mean 0.01 eV (1% of their mean size) and at most 0.10 eV, in 174 cases, with two more k-points each way in rev-vdW-DF2. Lone atoms' formation energies then moved by a mean 0.01 eV (1% of their mean size) and at most 0.14 eV, in 171 cases. The Bader charges' grid wasn't tested.", "Our DFT code, a second code with its own datasets, differed on the energies between states and tops by a mean 0.02 eV (1% of their mean size) and at most 0.14 eV, in 122 cases, and in r²SCAN+rVV10 by a mean 0.02 eV (1% of their mean size) and at most 0.15 eV, in 122 cases. It didn't repeat the formation energies.", "On lattice sites, a larger slab moved those differences in rev-vdW-DF2 by a mean 0.11 eV (13% of their mean size) and at most 0.53 eV, in 18 cases, and the formation energies by a mean 0.09 eV (5% of their mean size) and at most 0.59 eV, in 20 cases.", "Between the atoms, a larger slab moved those differences in rev-vdW-DF2 by a mean 0.08 eV (4% of their mean size) and at most 0.37 eV, in 9 cases, and the formation energies by a mean 0.05 eV (4% of their mean size) and at most 0.20 eV, in 9 cases.", "With three times the starts, on the same potential, 1 of 119 states and 1 of 15 tops were new or over 0.05 eV lower."], "states": {"on the face": {"formation_energy_eV": {"from": "H2S less H2, in the gas", "rev-vdW-DF2": -1.38, "RPBE": -0.92, "BEEF-vdW": -1.25, "r²SCAN+rVV10": -1.34, "range": "0.46 eV, 38% of their mean size", "signs": "agree"}, "in_rev-vdW-DF2": {"depth_Å": -1.79, "height_over_the_clean_face's_outermost_atoms_Å": 0.98, "nearest_neighbours_Å": {"Si": [2.18, 2.25], "W": [2.56]}, "bader_charge_e": -1.12, "largest_move_of_a_film_atom_Å": 0.4, "strain_energy_of_the_film_without_its_guests_on_the_structures_mesh_eV": 0.49, "wavenumbers_cm-1": "205 271 322", "it_and_its_neighbours_Å": "S 0.00 0.00 0.98; Si 1.56 -0.32 -0.50; Si -1.36 -1.54 0.06; W -1.00 0.91 -1.19"}}, "shallow": {"formation_energy_eV": {"from": "H2S less H2, in the gas", "rev-vdW-DF2": 3.69, "RPBE": 4.4, "BEEF-vdW": 4.16, "r²SCAN+rVV10": 4.4, "range": "0.71 eV, 17% of their mean size", "signs": "agree"}, "energy_over_that_on_the_face_eV": {"rev-vdW-DF2": 5.08, "RPBE": 5.32, "BEEF-vdW": 5.41, "r²SCAN+rVV10": 5.74, "range": "0.66 eV, 12% of their mean size", "signs": "agree"}, "in_rev-vdW-DF2": {"depth_Å": 1.08, "height_over_the_clean_face's_outermost_atoms_Å": -1.91, "nearest_neighbours_Å": {"Si": [2.18, 2.25, 2.38], "W": [2.25, 2.45]}, "bader_charge_e": -1.4, "largest_move_of_a_film_atom_Å": 1.08, "strain_energy_of_the_film_without_its_guests_on_the_structures_mesh_eV": 4.73, "wavenumbers_cm-1": "306 326 463", "it_and_its_neighbours_Å": "S 0.00 0.00 -1.91; Si -1.73 1.17 -1.28; Si 0.89 1.94 -2.62; W 1.30 -0.84 -0.27; Si 1.01 -0.51 -4.01; W -1.36 -1.61 -3.15"}}, "deep": {"formation_energy_eV": {"from": "H2S less H2, in the gas", "rev-vdW-DF2": 5.29, "RPBE": 5.93, "BEEF-vdW": 5.77, "r²SCAN+rVV10": 6.09, "range": "0.80 eV, 14% of their mean size", "signs": "agree"}, "energy_over_that_on_the_face_eV": {"rev-vdW-DF2": 6.67, "RPBE": 6.85, "BEEF-vdW": 7.02, "r²SCAN+rVV10": 7.43, "range": "0.76 eV, 11% of their mean size", "signs": "agree"}, "in_rev-vdW-DF2": {"depth_Å": 3.6, "height_over_the_clean_face's_outermost_atoms_Å": -4.09, "nearest_neighbours_Å": {"Si": [2.13, 2.16, 2.34], "W": [2.24, 2.37]}, "bader_charge_e": -1.58, "largest_move_of_a_film_atom_Å": 1.09, "strain_energy_of_the_film_without_its_guests_on_the_structures_mesh_eV": 4.76, "wavenumbers_cm-1": "294 377 508", "it_and_its_neighbours_Å": "S 0.00 0.00 -4.09; Si -1.77 1.10 -3.63; Si 0.97 -0.29 -6.00; W 1.20 -0.43 -2.25; Si 0.81 2.16 -4.48; W -1.54 -1.50 -5.09"}}}, "barriers": {"rates": "By transition-state theory for one atom, at kT/h over the highest in free energy of the top and the two states, with no tunnelling or count of equivalent paths. Only that atom vibrates, harmonically and as in rev-vdW-DF2, with modes under 50 cm⁻¹ raised to that. At a top it has the two modes across its own motion.", "°C": [200, 300, 400], "from the face to the shallow state": "Unknown, which doesn't show that it's high. The search hadn't ended after 170 DFT calculations.", "from the shallow state to the deep state": {"route": "PET-MAD's route has 5 saddles, of which DFT tried the highest 4. DFT tried the tops of 3 routes.", "inward": {"no_single_barrier_or_rate": "In rev-vdW-DF2 on the structures' mesh, the route passes a minimum 2.59 eV under this state, at a depth of 2.3 Å, from which it has to climb 4.79 eV. That minimum would hold the atom, and the top's height wouldn't give the time that this way takes.", "top_over_this_state_eV": {"rev-vdW-DF2": 2.21, "RPBE": 2.11, "BEEF-vdW": 2.24, "r²SCAN+rVV10": 2.26, "range": "0.15 eV, 7% of their mean size"}}, "outward": {"no_single_barrier_or_rate": "In rev-vdW-DF2 on the structures' mesh, the route passes a minimum 4.24 eV under this state, at a depth of 2.3 Å, from which it has to climb 4.54 eV. That minimum would hold the atom, and the top's height wouldn't give the time that this way takes.", "top_over_this_state_eV": {"rev-vdW-DF2": 0.62, "RPBE": 0.58, "BEEF-vdW": 0.63, "r²SCAN+rVV10": 0.57, "range": "0.06 eV, 10% of their mean size"}}, "top_in_rev-vdW-DF2": {"depth_Å": 3.33, "height_over_the_clean_face's_outermost_atoms_Å": -4.03, "nearest_neighbours_Å": {"Si": [2.09, 2.28], "W": [2.21, 2.22]}, "bader_charge_e": -1.41, "largest_move_of_a_film_atom_Å": 2.28, "strain_energy_of_the_film_without_its_guests_on_the_structures_mesh_eV": 5.38, "wavenumbers_cm-1": "404 548", "it_and_its_neighbours_Å": "S 0.00 0.00 -4.03; Si -1.41 1.45 -3.48; W 1.53 -0.13 -2.45; W -1.21 -1.37 -5.28; Si 1.28 -0.08 -5.92"}, "minima_on_its_two_sides_in_rev-vdW-DF2": {"outer": {"is": "with one of the film's atoms moved by over 1.5 Å", "depth_Å": 2.26, "eV_against_the_top_on_the_structures_mesh": -4.79}, "inner": {"is": "with one of the film's atoms moved by over 1.5 Å", "depth_Å": 3.53, "eV_against_the_top_on_the_structures_mesh": -0.04}}}}, "doubts": ["Some of these results are doubtful; see the notes after them."], "notes_on_the_results": {"doubts": ["The shallow state isn't the lowest that was found. A structure with one of the film's atoms moved by over 1.5 Å lies 2.88 eV lower, in rev-vdW-DF2 on the structures' mesh, and such structures weren't sought for themselves.", "The deep state isn't the lowest that was found. A structure with one of the film's atoms moved by over 1.5 Å lies 4.26 eV lower, in rev-vdW-DF2 on the structures' mesh, and such structures weren't sought for themselves.", "The top before the deep state isn't on PET-MAD's lowest route, which gave none in DFT, so it may be too high. The path has a hump, at which no saddle was found."]}, "run_times": ["rev-vdW-DF2 single points on a crystal at several volumes in VASP (3 atoms): 327 s on 16 vCPUs (Intel Xeon).", "RPBE single points on a crystal at several volumes in VASP (3 atoms): 76 s on 16 vCPUs (Intel Xeon).", "BEEF-vdW single points on a crystal at several volumes in VASP (3 atoms): 552 s on 16 vCPUs (AMD EPYC).", "r²SCAN+rVV10 single points on a crystal at several volumes in VASP (3 atoms): 250 s on 16 vCPUs (AMD EPYC).", "a search with the learned potential PET-MAD, 5 runs (68 to 69 atoms): 28 to 4,206 s each on 16 vCPUs (AMD EPYC, Intel Xeon).", "rev-vdW-DF2 relaxation of a slab in VASP, with the learned potential PET-MAD choosing the steps, 19 runs (68 to 69 atoms): 294 to 2,055 s each on 16 vCPUs (AMD EPYC, Intel Xeon).", "rev-vdW-DF2 single point on a slab in VASP, with Bader's charges by critic2, 7 runs (68 to 69 atoms): 463 to 825 s each on 16 vCPUs (AMD EPYC, Intel Xeon).", "RPBE, BEEF-vdW and r²SCAN+rVV10 single points on a slab in VASP, 5 runs (68 to 69 atoms): 2,790 to 4,163 s each on 16 vCPUs (AMD EPYC, Intel Xeon).", "rev-vdW-DF2 test for spin in VASP (68 atoms): 1,015 s on 16 vCPUs (AMD EPYC).", "rev-vdW-DF2 test for spin, force constants of a guest, and single point without it in VASP, 4 runs (69 atoms): 1,513 to 1,773 s each on 16 vCPUs (AMD EPYC).", "rev-vdW-DF2 search for a saddle in VASP, with the learned potential PET-MAD choosing the steps, 11 runs (69 atoms): 816 to 3,053 s each on 16 vCPUs (AMD EPYC, Intel Xeon).", "rev-vdW-DF2 relaxations from a saddle's two sides in VASP, with the learned potential PET-MAD choosing the steps, 2 runs (69 atoms): 1,907 to 2,539 s each on 16 vCPUs (Intel Xeon).", "rev-vdW-DF2 band between two minima in VASP, with the learned potential PET-MAD choosing the steps, 2 runs (69 atoms): 3,861 to 14,361 s each on 32 vCPUs (AMD EPYC, Intel Xeon).", "rev-vdW-DF2 relaxation of a molecule, and its single points in four functionals, in VASP, 2 runs (2 to 3 atoms): 132 to 206 s each on 16 vCPUs (AMD EPYC)."]}